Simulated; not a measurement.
{"formula": "Hg2BeTe3", "space_group": "Cmc2_1", "property": "point defect", "of": {"defect": "F on Te's site", "site": ["Te", "8b", 0.1506, 0.1866, 0.391]}, "method": {"name": "r²SCAN+rVV10 supercell at one k-point, searched from several starting structures in PBEsol, corrected for its size, and set against HSE06's band edges", "program": "VASP 6.6.1, with our DFT code for the band edges and the permittivity, and pydefect 0.10.1 for the correction", "known_error": "Twenty donors' levels were 0.15 eV from measured ones on average, but the seven deeper than 0.1 eV were 0.4 off and the worst 1.4; formation energies were 0.5 eV off for Schottky and Frenkel pairs, nearly all in halides, and a like calculation of neutral oxygen vacancies was 0.8 eV off."}, "notes": ["Charges from +1 to −3 were calculated, in a supercell of 48 atoms whose images lie 10.5 Å apart. There, at one mean-value k-point, away from Γ, VASP relaxed 23 defect structures with PBEsol, and then, with r²SCAN+rVV10, the best at each charge that the defect held. A relaxation stops, often at its first step in the second functional, once it is predicted to gain under 4 meV more in the first or 8 meV in the second, and that gain is counted. One that runs out of steps may have up to 50 meV left. The size correction (after Kumagai and Oba) uses a static permittivity of 15.8 to 15.9 by axis. Of two sites it is on the one that is lowest at a charge of +1, by 0.19 eV in PBEsol. Its other charges were started only there, and on another site its levels may differ.", "F₂ is taken as no richer than at 1000 K and 1 bar, and all else is at 0 K.", "Only the nearest neighbours are listed, so longer bonds may be left out.", "The remaining notes are on the crystal's structure and ground state.", "Without spin–orbit coupling, a narrow gap in r²SCAN+rVV10 of a compound of Sb, Te, Hg or Tl can be too wide as well as too narrow.", "With spin–orbit coupling a gap in r²SCAN+rVV10 is usually too narrow, so it needn't be nearer the real one than the gap without."], "values": {"host_band_gap_eV": 1.22, "stable_charges": [1, -1], "transition_levels": [{"charges": "+1/-1", "above_valence_band_eV": 0.52, "below_conduction_band_eV": 0.7}], "formation_energy_with_fermi_level_at_valence_band_top_eV": {"+1": 1.36, "-1": 2.41, "-2": 3.81, "-3": 4.94}, "formation_energy_with_fermi_level_in_mid_gap_eV": 1.8, "growth_for_these_energies": {"favours_the_defect": "most", "chemical_potentials_from_elements_at_0_K_eV": {"F": -4.99, "Te": -0.32}, "in_equilibrium_with": ["the phases into which the crystal would decompose, in its place", "elemental Hg", "solid BeTe from the Materials Project", "solid HgTe from the Materials Project", "solid BeF₂ from the Materials Project"]}}, "structure": {"cell": {"a": 13.102, "b": 7.596, "c": 7.195}, "sites": [["Hg", "8b", 0.1584, 0.1696, 0], ["Be", "4a", 0, 0.3459, 0.494], ["Te", "4a", 0, 0.3686, 0.8377], ["Te", "8b", 0.1506, 0.1866, 0.391]], "relaxed_in": "r²SCAN+rVV10", "starting_structure": "a calculated one from the Open Quantum Materials Database"}, "ground_state": {"method": "r²SCAN+rVV10", "program": "our DFT code", "energy_above_hull_meV_per_atom": 13, "magnetic_order": "none"}, "notes_on_the_results": {"notes": ["Aligned by the mean electrostatic potential, HSE06's valence-band top lies 0.22 eV below r²SCAN+rVV10's, and its conduction-band bottom 0.19 eV above r²SCAN+rVV10's, whose gap is 0.81 eV with the supercell's settings. These values leave out spin–orbit coupling, which narrows the ground state's gap by 0.25 eV. Unless it is said below, a deep level stays put while those edges move, so its depth changes by that edge's shift.", "The level (+1/−1) takes more than one electron at once (negative U), and there the charge 0 lies 0.50 eV higher by a hydrogen-like estimate.", "At a charge of +1, it has 1 Be at 1.44 Å, where Te had 1 Be at 2.43 Å and 3 Hg at 2.83 Å (of which 3 Hg are now 3.56 to 3.75 Å away), and lies 0.7 Å off the site. At a charge of −1, it has 1 Be at 1.45 Å and 1 Hg at 2.66 Å, where Te had 1 Be at 2.43 Å and 3 Hg at 2.83 Å (of which 2 Hg are now 3.36 to 3.54 Å away), and lies 1.0 Å off the site, and one Hg atom has moved 2.1 Å off its site.", "At a charge of −3 it or the atoms near it can rearrange, but the best such structure that was found misses being stable by 0.09 eV where it comes nearest: it has 1 Be at 1.45 Å and 2 Hg at 2.91 Å, where Te had 1 Be at 2.43 Å and 3 Hg at 2.83 Å (of which 1 Hg is now 3.10 Å away), and lies 1.4 Å off the site, and 2 Hg atoms have moved 1.7 to 2.0 Å off their sites.", "These energies put the crystal 13 meV per atom above its competing phases of other formulas, which is within the functional's error, so it is taken as level with them, which narrows the chemical potentials' range or fixes them."]}, "run_times": {"this_property": ["Our DFT code, r²SCAN single point, 2 runs (12 atoms): 13 s (36 k-points) and 36 s (120 k-points) on 4 vCPUs (AMD EPYC).", "Our DFT code, r²SCAN single point with band energies (12 atoms, 72 k-points, bands at 76 k-points): 22 s on 16 vCPUs (Intel Xeon).", "Our DFT code, r²SCAN single point with band energies, 2 runs (12 atoms, bands at 4 k-points): 16 s (64 k-points) and 22 s (72 k-points) on 4 vCPUs.", "Our DFT code, HSE06 single point with band energies (12 atoms, 48 k-points, bands at 1 k-point): 4.3 min on 16 vCPUs (AMD EPYC).", "Our DFT code, r²SCAN DFPT Γ-point phonons, permittivity and Born charges with their ground state (12 atoms, 72 k-points, further k-points of its own for the field's response): 1.9 min on 16 vCPUs (AMD EPYC).", "pydefect, finite-size charge corrections, 23 runs: 1 to 3 s each on 4 vCPUs, summing to 53 s.", "Its runs, timed or not, include those on the perfect crystal, and any on an element, but not those behind its hull of competing phases."]}}